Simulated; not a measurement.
{"formula": "La6CoNi2", "space_group": "P2_1/c", "property": "orbital make-up of the electronic states", "method": {"name": "r²SCAN, with Löwdin's projections of the states", "program": "our DFT code", "known_error": "In our tests on 61 crystals, our DFT code and VASP agreed within 0.05 eV on a centre and 1 point on a share nine times in ten, but another choice of orbitals often changes a share by 10 to 60% of itself, and typically moves a centre by 0.1 eV, or by 0.3 for an early metal's d and 0.7 for a metal's p."}, "notes": ["Our DFT code projects the states on free atoms' orbitals, made orthogonal by Löwdin's method, and our own script averages over energy, so counts and shares are approximate.", "A shell's centre is the mean energy of the middle 80% of its filled states, over all its element's atoms, and its marks are the means around their 10% and 90% points. Its count includes its share of the bonds, so a formally empty shell has one too.", "Energies are from the Fermi level, and states are counted down to −12 eV, or −17 for La 5d. A shell may have gaps between its marks, so its centre is a mean and needn't be a level. Weight in a distant band can pull a mark far out, and the centre too.", "Densities of states are of both spins, and are converged to about 5%, except beside narrow peaks and in dips. Those at the Fermi level are averaged over about 0.1 eV, so beside a steep edge they take in its tail.", "The rest of the states lies in shells that aren't named, such as most elements' outer s, or in no orbital, as between the atoms. Most metals' empty p shells aren't projected on, so their neighbours' counts and shares take in part of that weight.", "The d shell of La is wide enough to take in part of the neighbours' states, so its weight in the filled states and at the Fermi level can be too high.", "The f shell of La is empty in the free atom, so its count is mixed in from other states, and its weight in the filled states and at the Fermi level depends much on the projection.", "The remaining notes are on the crystal's structure and ground state.", "r²SCAN puts the magnetic metals Cr, Fe and Co too low in energy beside many of their compounds, so one that has been made can seem unstable, most of all where that element is among its competing phases."], "structure": {"cell": {"a": 6.766, "b": 7.267, "c": 12.271, "beta": 120.55}, "sites": [["La", "4e", 0.0929, 0.0581, 0.2505], ["La", "4e", 0.2639, 0.6837, 0.0856], ["La", "4e", 0.3806, 0.1759, 0.0683], ["Co", "2a", 0, 0, 0], ["Ni", "4e", 0.3234, 0.107, 0.7753]], "relaxed_in": "r²SCAN", "starting_structure": "a calculated one from the Alexandria database"}, "values": {"filled_shells": {"La 5d": {"electrons_per_atom": 2.3, "centre_eV": -1.51, "lower_mark_eV": -2.8, "upper_mark_eV": -0.2}, "La 4f": {"electrons_per_atom": 0.2, "centre_eV": -1.39, "lower_mark_eV": -2.4, "upper_mark_eV": -0.2}, "Co 3d": {"electrons_per_atom": 7.9, "centre_eV": -1.83, "lower_mark_eV": -2.4, "upper_mark_eV": -1.3}, "Ni 3d": {"electrons_per_atom": 8.8, "centre_eV": -1.96, "lower_mark_eV": -2.4, "upper_mark_eV": -1.5}}, "states_at_the_fermi_level_per_eV_per_atom": 0.98, "mean_states_per_eV_per_atom_in_ranges_from_the_fermi_level": {"−1.5 to 0 eV": 0.82, "−0.3 to 0 eV": 1.09, "0 to 0.3 eV": 0.99, "0 to 1.5 eV": 1.37}, "shares_at_the_fermi_level_percent": {"La 5d": 70, "La 4f": 6, "Ni 3d": 5, "Co 3d": 4, "the rest": 14}, "states_at_the_fermi_level_per_eV_per_atom_of_its_element": {"La 5d": 1.03, "La 4f": 0.095, "Co 3d": 0.39, "Ni 3d": 0.23}}, "ground_state": {"method": "r²SCAN", "program": "our DFT code", "energy_above_hull_meV_per_atom": 57, "magnetic_order": "none"}, "notes_on_the_results": {"notes": ["Within 1.5 eV of the Fermi level the density of states, per eV and atom and averaged over about 0.1 eV, is highest (1.71) at +1.25 eV. Within 1.5 eV of the Fermi level it is lowest (0.59) at −1.40 eV."]}, "run_times": {"this_property": ["Our DFT code, r²SCAN single point with density of states (18 atoms, 120 k-points, 630-point k-mesh for the density of states): 2.5 min on 16 vCPUs (Intel Xeon)."]}}